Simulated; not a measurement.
{"formula": "Mn3O4", "space_group": "Pbcm", "property": "band gap", "method": {"name": "HSE06, without phonons or spin–orbit coupling", "program": "dft", "known_error": "In our tests on 44 magnetic insulators of 3d metals, HSE06 missed the measured gap, mostly an edge of absorption, by 0.7 eV on average, and was usually too wide."}, "notes": ["Whether the gap is direct is judged in the zone of the magnetic cell, which is twice as large as the crystal's primitive cell and folds its bands.", "Excitations within a partly filled d shell can absorb light far below this gap.", "The remaining notes are on the crystal's structure and ground state.", "The measured crystal that matches it was made under high pressure, and may be only metastable at normal pressure.", "A real form can lie above another if it is made at high pressure or temperature. DFT can also misrank two forms, as r²SCAN puts rutile above anatase, and hcp Co above bcc.", "r²SCAN+U can choose the wrong magnetic order, or give one to a crystal that really has none."], "structure": {"cell": {"a": 3.026, "b": 9.818, "c": 9.613}, "sites": [["Mn", "4d", 0.1918, 0.1437, 0.25], ["Mn", "8e", 0.2952, 0.6156, 0.5694], ["O", "4c", 0.125, 0.25, 0], ["O", "4d", 0.3049, 0.7989, 0.25], ["O", "8e", 0.2966, 0.5297, 0.1117]], "relaxed_in": "r²SCAN+U (U = 1.7 eV on Mn)", "starting_structure": "a measured one from the Crystallography Open Database"}, "values": {"band_gap_eV": 2.53, "gap_type": "indirect", "least_direct_gap_eV": 2.56, "sizes_of_the_largest_moments_within_atomic_spheres_μB": {"Mn": 4.23}}, "measured": ["Measured on Mn3O4 (hausmannite, I41/amd): ordered moment 3.17 μB (for Mn, 29 K, octahedral B' site).", "Measured on Mn3O4 (hausmannite, I41/amd): ordered moment 3.64 μB (for Mn, 4.7 K, octahedral B site).", "Measured on Mn3O4 (hausmannite, I41/amd): ordered moment 3.78 μB (for Mn, 29 K, tetrahedral A site)."], "ground_state": {"method": "r²SCAN+U", "program": "dft", "energy_above_hull_meV_per_atom": 42, "band_gap_eV": 1.25, "magnetic_order": "antiferromagnetic"}, "notes_on_the_results": {"notes": ["The remaining notes are on the crystal's structure and ground state.", "The crystal lies 42 meV per atom above another structure of this formula, a measured one (COD 9001963) in space group I4_1/amd."]}, "run_times": {"this_property": ["HSE06 single point with band energies (56 atoms, 16 k-points, bands at 1 k-point, spin-polarised): 2.2 min on 32 vCPUs (AMD EPYC)."]}}